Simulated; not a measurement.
{"formula": "Mg3Hf2ZrN6", "space_group": "C2/m", "property": "relaxed structure and formation energy", "method": {"name": "r²SCAN", "program": "dft", "known_error": "On compounds other than oxides and halides in our tests, it missed measured formation enthalpies by 0.06 eV per atom and volumes by 1.6% on average. Its competing phases and elements may have used any of our builds. Put on one zero, their energies agreed within 0.13 meV per atom in nine of ten, but about one magnetic run in fifty ended in another state."}, "notes": ["A learned potential took the relaxation's first steps, and DFT finished it. No distortion of lower symmetry was looked for, except any that an order of spins or orbitals brings, so the crystal may be unstable against one.", "The values with spin–orbit coupling rest on a further run, with no atom moved. All the others leave it out.", "The hull is built from a list of measured and predicted phases of these elements, in the same method. Most of those were relaxed by a learned potential and then loosely by DFT, which in a few left the potential's cell as it was.", "In our tests the cohesive energies of 22 transition metals missed by 0.4 eV per atom on average, and a compound carries its elements' errors in proportion.", "A label such as Mg1 counts that element's sites, in the structure's order.", "The formation energy is relative to hcp Mg, hcp Hf, ω-Zr (lower in r²SCAN than its usual form) and N₂ molecules.", "Our list of phases has no other structure of this formula, so none was compared.", "The gap in r²SCAN is typically 20 to 30% too narrow, by our tests."], "structure": {"cell": {"a": 5.529, "b": 9.576, "c": 5.443, "beta": 109.79}, "sites": [["Mg", "2a", 0, 0, 0], ["Mg", "4g", 0, 0.333, 0], ["Hf", "4h", 0, 0.1667, 0.5], ["Zr", "2d", 0, 0.5, 0.5], ["N", "4i", 0.2437, 0, 0.7377], ["N", "8j", 0.2468, 0.3322, 0.7372]], "relaxed_in": "r²SCAN", "before_relaxation": {"source": "a calculated one from the Alexandria database", "space_group": "C2/m", "cell": {"a": 5.558, "b": 9.628, "c": 5.474, "beta": 109.79}, "sites": [["Mg", "2a", 0, 0, 0], ["Mg", "4g", 0, 0.3331, 0], ["Hf", "4h", 0, 0.1667, 0.5], ["Zr", "2d", 0, 0.5, 0.5], ["N", "4i", 0.2424, 0, 0.7377], ["N", "8j", 0.2474, 0.3316, 0.7369]]}}, "values": {"formation_energy_eV_per_atom": -1.643, "energy_above_hull_meV_per_atom": 13, "cohesive_energy_eV_per_atom": 6.0, "band_gap_eV": 1.52, "gap_is_direct": false, "least_direct_gap_eV": 2.08, "density_g_per_cm3": 7.41, "volume_Å3_per_atom": 11.3, "magnetic_order": "none", "formation_energy_with_spin_orbit_eV_per_atom": -1.642, "band_gap_with_spin_orbit_eV": 1.5, "least_direct_gap_with_spin_orbit_eV": 2.08, "dimensions_of_bonding": 3, "is_polar": false, "nearest_neighbours_Å": {"Hf–N": 2.2, "Zr–N": 2.22, "Mg–N": 2.27}, "neighbours": {"Mg1": "6 N (2 at 2.27 and 4 at 2.29 Å) [MgN₆ octahedron]", "Mg2": "6 N (2 at 2.27 and 4 at 2.29 Å) [MgN₆ octahedron]", "Hf": "6 N at 2.20 Å, 6 Mg at 3.15 Å, 3 Zr at 3.19 Å and 3 Hf at 3.19 Å [HfN₆ octahedron]", "Zr": "6 N at 2.22 Å, 6 Mg (2 at 3.15 and 4 at 3.16 Å) and 6 Hf at 3.19 Å [ZrN₆ octahedron]", "N1": "2 Hf at 2.20 Å, 1 Zr at 2.22 Å and 3 Mg (1 at 2.27 and 2 at 2.29 Å)", "N2": "2 Hf at 2.20 Å, 1 Zr at 2.22 Å and 3 Mg (1 at 2.27 and 2 at 2.29 Å)"}, "shortest_distances_of_other_pairs_Å": {"Mg–Mg": 3.19}, "lowest_mixture_of_other_formulas": [{"formula": "MgHfN2", "space_group": "I4_1/amd", "share_of_atoms": 0.667, "formation_energy_eV_per_atom": -1.68, "structure_is_by_analogy": true}, {"formula": "MgZrN2", "space_group": "I4_1/amd", "share_of_atoms": 0.333, "formation_energy_eV_per_atom": -1.609, "structure_is_from": "the Materials Project"}], "energy_above_that_mixture_meV_per_atom": 13}, "notes_on_the_results": {"notes": ["Through its 6 N, each Mg shares edges with 6 Mg, 4 Hf and 2 Zr, and corners with 4 Hf and 2 Zr. Through its 6 N, Hf shares edges with 6 Mg, 3 Hf and 3 Zr, and corners with 6 Mg. Through its 6 N, Zr shares edges with 6 Mg and 6 Hf, and corners with 6 Mg.", "No moments survive from a start with parallel spins.", "The band gap is indirect, from Γ to the zone-boundary point k = (0.5, 0.5, −0.5). The least direct gap lies at the zone-boundary point k = (0.5, 0.5, −0.5). Here k is in the reciprocal axes of the conventional cell."]}, "run_times": {"relaxation_and_ground_state": ["The learned potential PET-MAD, first guess at the structure, which DFT may not use (12 atoms): 14 s on 4 vCPUs (AMD EPYC).", "r²SCAN single point, 3 runs (12 atoms): from 8 s (40 k-points) to 21 s (288 k-points) on 4 vCPUs (AMD EPYC), summing to 48 s.", "r²SCAN relaxation (12 atoms, 80 k-points, 6 steps): 16 s on 4 vCPUs (AMD EPYC).", "r²SCAN single point with band energies (12 atoms, 80 k-points, bands at 150 k-points): 12 s on 16 vCPUs (AMD EPYC).", "r²SCAN single point with band energies (12 atoms, 80 k-points, bands at 28 k-points): 9 s on 4 vCPUs (AMD EPYC).", "r²SCAN+SOC single point with band energies (12 atoms, 40 k-points, bands at 11 k-points): 10 s on 16 vCPUs (AMD EPYC).", "Together these used 12 vCPU-minutes."]}}